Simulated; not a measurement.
{"formula": "YSc2Zn9", "space_group": "R-3m", "property": "electric field gradients and quadrupole couplings", "method": {"name": "r²SCAN", "program": "dft", "known_error": "In our tests on 74 crystals, 83 quadrupole couplings of various elements lay typically 10% from the measured ones, and within 25% four times in five, though small ones can be far off."}, "notes": ["The gradients are for atoms at rest. Vzz is the tensor's principal value of largest size. A coupling is the size of eQVzz/h, for the isotope's tabulated quadrupole moment Q (Stone, IAEA, INDC(NDS)-0833, 2021). A site's number counts its element's sites in the structure's order."], "caution": "Some of these results are doubtful; see the notes after them.", "values": {"sites": {"Y": {"Vzz_1e21_V_per_m2": 0.65, "asymmetry": 0.0}, "Sc": {"Vzz_1e21_V_per_m2": 0.18, "asymmetry": 0.0, "Vzz_axis": "along c", "isotope": "45Sc", "quadrupole_coupling_size_MHz": 0.931, "highest_NQR_line_MHz": 0.199}, "Zn1": {"Vzz_1e21_V_per_m2": 1.46, "asymmetry": 0.0, "isotope": "67Zn", "quadrupole_coupling_size_MHz": 4.3, "highest_NQR_line_MHz": 1.29}, "Zn2": {"Vzz_1e21_V_per_m2": -2.41, "asymmetry": 0.0, "isotope": "67Zn", "quadrupole_coupling_size_MHz": 7.12, "highest_NQR_line_MHz": 2.14}, "Zn3": {"Vzz_1e21_V_per_m2": 1.68, "asymmetry": 0.32, "isotope": "67Zn", "quadrupole_coupling_size_MHz": 4.97, "highest_NQR_line_MHz": 1.46}}}, "structure": {"cell": {"a": 5.245, "c": 24.995}, "sites": [["Y", "3a", 0, 0, 0], ["Sc", "6c", 0, 0, 0.1431], ["Zn", "3b", 0, 0, 0.5], ["Zn", "6c", 0, 0, 0.3348], ["Zn", "18h", 0.1632, 0.8368, 0.2486]], "relaxed_in": "r²SCAN", "starting_structure": "a calculated one from the Alexandria database"}, "ground_state": {"method": "r²SCAN", "program": "dft", "energy_above_hull_meV_per_atom": 0, "magnetic_order": "none"}, "notes_on_the_results": {"notes": ["At Sc, a coarser mesh of k-points changes the gradient by 9%.", "At Y, Zn1, Zn2 and Zn3, a coarser mesh of k-points may change the gradient by up to a quarter, or by 0.04 × 10²¹ V/m² where it is small."]}, "run_times": {"this_property": ["r²SCAN single point with electric field gradients (12 atoms, 1,323 k-points): 18 s on 16 vCPUs (AMD EPYC).", "r²SCAN single point with electric field gradients (12 atoms, 500 k-points): 29 s on 4 vCPUs (AMD EPYC).", "Together these used 6.7 vCPU-minutes."]}}